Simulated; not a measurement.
{"formula": "Sc2InN", "space_group": "R-3m", "property": "Bader charges", "method": {"name": "r²SCAN, with Bader's analysis of the density", "program": "our DFT code", "known_error": "In our tests on over 100 crystals, our DFT code's and VASP's mean charges of an element differed by 0.01 e in the median, and by about 0.3 e at most, in perchlorates, where our DFT code's match a calculation with all the electrons."}, "notes": ["A Bader charge is not an oxidation state: in a salt it's usually smaller, and in an alloy it also counts how the atoms share the space.", "Our own script averages the atoms' charges, and gives any maximum of the density on a bond between two like atoms of a non-metal or metalloid to those atoms.", "Electrons between the atoms, as in an electride, count as an atom's unless the density has a maximum there."], "values": {"mean_charges_e": {"Sc": 1.59, "In": -1.16, "N": -2.02}, "mean_basin_volumes_Å3": {"Sc": 11.0, "In": 31.3, "N": 15.1}}, "structure": {"cell": {"a": 3.268, "c": 22.213}, "sites": [["Sc", "6c", 0, 0, 0.2207], ["In", "3a", 0, 0, 0], ["N", "3b", 0, 0, 0.5]], "relaxed_in": "r²SCAN", "starting_structure": "a calculated one from the Alexandria database"}, "ground_state": {"method": "r²SCAN", "program": "our DFT code", "energy_above_hull_meV_per_atom": 44, "magnetic_order": "none"}, "run_times": {"this_property": ["Our DFT code, r²SCAN single point with Bader charges (4 atoms, 3,200 k-points): 14 s on 4 vCPUs (AMD EPYC)."]}}